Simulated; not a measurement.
{"formula": "FePt5", "space_group": "Cmmm", "property": "phonon-limited electrical resistivity", "method": {"name": "Harmonic phonons and their coupling to each spin's electrons by linear response in PBEsol, without spin–orbit coupling, and then the Boltzmann equation with the spins held in the ground state's order, whose result our own script scales to the converged plasma energies", "program": "dft", "known_error": "It leaves out magnons and disorder of the spins, and in our tests it gave 0.24 to 0.79 times the measured resistivities of seven magnets that are ordered at 300 K, and Fe's current a polarisation of 21%, against 77% measured in a film (arXiv:2412.20531)."}, "notes": ["Its metals are perfectly ordered here, and a real alloy of them may not be. The resistivity is the ordered model's. Scattering by disorder is left out, and can far outweigh the phonons', so the disordered alloy's may be many times higher.", "The mesh of phonons stands for a supercell 11 Å wide.", "The resistivity that is given without an axis is the inverse of the conductivity's mean over directions, any mean free path is a mean too, and each plasma energy a root mean square.", "Magnons and disorder of the spins are left out. They add to the resistivity and mix the two spins' currents, the more so the nearer the ordering temperature is, which isn't calculated here. Spin–orbit coupling, which mixes the spins, is left out too, and may matter with Pt.", "A magnet's phonons are interpolated plainly, with no correction from the mesh for the Fermi surface, which can put λ a fifth or more off.", "These numbers are for spins that are held in order, which can itself make directions differ. If the real crystal orders only below 300 K, or not at all, then at 300 K its current isn't polarised, and any disordered moments may scatter more than the phonons do.", "It's in PBEsol since we don't run r²SCAN's linear response on magnets.", "The remaining notes are on the crystal's structure and ground state.", "r²SCAN can give a metal moments that are too large, or that the real one lacks, and can choose the wrong order."], "caution": "Some of these results are doubtful; see the notes after them.", "values": {"resistivity_300K_microohm_cm": 14, "resistivity_by_axis_300K_microohm_cm": {"a": 11, "b": 17, "c": 14}, "current_weighted_mean_free_path_300K_nm": 9.7, "currents_spin_polarisation_towards_the_majority_percent": 34, "largest_size_of_that_polarisation_along_any_direction_percent": 45, "carriers_by_spin": {"majority": {"plasma_energy_eV": 4.0, "states_at_fermi_level_per_eV_per_atom": 0.5, "electron_phonon_coupling_lambda": 0.31, "transport_electron_phonon_coupling": 0.3}, "minority": {"plasma_energy_eV": 3.3, "states_at_fermi_level_per_eV_per_atom": 0.54, "electron_phonon_coupling_lambda": 0.38, "transport_electron_phonon_coupling": 0.42}}}, "structure": {"cell": {"a": 3.888, "b": 11.696, "c": 3.931}, "sites": [["Fe", "2a", 0, 0, 0], ["Pt", "2c", 0.5, 0, 0.5], ["Pt", "4i", 0, 0.3404, 0], ["Pt", "4j", 0, 0.1646, 0.5]], "relaxed_in": "r²SCAN", "starting_structure": "a calculated one from the Open Quantum Materials Database"}, "ground_state": {"method": "r²SCAN", "program": "dft", "energy_above_hull_meV_per_atom": 0, "magnetic_order": "ferromagnetic"}, "notes_on_the_results": {"notes": ["The values aren't for the structure given, but for the one to which it relaxes again in PBEsol, where its volume is 2.2% smaller. The moments within its atoms' spheres are 14% below the ground state's, and its net moment is 4.63 μB per formula unit, against the ground state's 5.24.", "The current is shared between the spins by Ziman's formula, as if only phonons scattered, and no collision flipped a spin. Its polarisation is then +34% in the mean over directions, and runs from +17% to +45% with the direction.", "Any mean free path isn't scaled to the converged plasma energies, and its convergence wasn't checked. With an eighth of the points on the mesh for the Fermi surface, the resistivity differs by up to 4%. For any spin that carries much of the current, the full mesh's density of states is within 3% of the converged one. The phonons' own mesh wasn't refined. The phonons were calculated directly at none of the wavevectors that would double the primitive cell, so an instability there could be missed."]}, "run_times": {"this_property": ["PBEsol single point, 2 runs (6 atoms, spin-polarised): 6 s (120 k-points) and 15 s (972 k-points) on 4 vCPUs (AMD EPYC).", "PBEsol relaxation (6 atoms, 400 k-points, spin-polarised, 5 steps): 31 s on 4 vCPUs (Intel Xeon).", "PBEsol DFPT electron–phonon coupling with its ground state and Boltzmann resistivity (6 atoms, 405 k-points, 15-point q-mesh, 7,680-point fine k- and q-mesh, spin-polarised): 47 min on 60 vCPUs (Intel Xeon).", "Together these used 47 vCPU-hours."]}}